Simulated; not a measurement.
{"formula": "PtS", "space_group": "P4_2/mmc", "property": "each d shell's own U and V, and the gap and moments with them", "method": {"name": "linear response for U and V in r²SCAN, starting from the crystal as relaxed in r²SCAN", "program": "dft", "settings": {"element": "Pt"}, "run_in": "r²SCAN+U+V", "as_run": ["The DFT code calculated U and V by linear response in r²SCAN, without spin and with no atom moved, and repeated that until they were self-consistent."], "by_quantity": ["band gap: r²SCAN with its own U and V"], "in_general": "U, the repulsion within a d shell, and V, that with the ligands' p shells, come from their occupations' response to shifted levels, self-consistently in r²SCAN, on the ground state's structure and magnetic order. A U belongs to its functional and orbitals, here the 2+ ions'. Gaps missed measured ones by 0.4 eV on average in chlorides, bromides and chalcogenides, and 1 in oxides. MnF₂'s is over 3 eV too narrow. The DFT code calculates the states, their responses and each U and V. Our own scripts take means, gaps and orbitals' shares from its outputs, and the middle of any V that it gives only as a range.", "caveats": ["U and V are calculated, but the orbitals on which they act were chosen here partly for giving gaps nearer to some measured ones, perhaps including this crystal's."]}, "notes": ["The DFT code calculated U and V by linear response in r²SCAN, without spin and with no atom moved, and repeated that until they were self-consistent."], "structure": {"cell": {"a": 3.495, "c": 6.112}, "sites": [["Pt", "2c", 0, 0.5, 0], ["S", "2e", 0, 0, 0.25]], "relaxed_in": "r²SCAN", "starting_structure": "a measured one from the Crystallography Open Database"}, "values": {"mean_U_by_linear_response_in_r²SCAN_in_eV": 5.62, "mean_V_to_the_ligands_by_linear_response_in_r²SCAN_in_eV": 0.3, "band_gap_by_r²SCAN+U+V_in_eV": 1.88, "band_gap_by_r²SCAN+U_with_its_own_U_and_no_V_in_eV": 1.82, "largest_moment_of_an_atom_by_r²SCAN+U+V_in_μB": 0}, "notes_on_the_results": {"notes": ["U: Pt 5.62 eV. V: Pt–S 0.30 eV at 2.32 Å.", "Raising the d levels of one Pt atom drives electrons out of its shell at 0.172 per eV with the potential held, and at 0.0883 once the other electrons have responded. U is roughly the difference of those two rates' reciprocals.", "Occupations of the natural d orbitals, out of 1: Pt, 8.76 electrons, 0.97 × 3, 0.94, 0.54 of each spin.", "Band gap: U and V give 1.88 eV, the same U alone gives 1.82 eV, and plain r²SCAN gives 0.79 eV.", "Within 0.3 eV of the k-mesh's band edges, the valence band is 72% S p and 25% Pt d, and the conduction band 56% Pt d, 19% S p and 25% other orbitals. Here d is counted on the 2+ ions' orbitals, and the other orbitals are all the rest, such as s bands and the other cations' empty shells."]}, "run_times": {"this_calculation": ["r²SCAN+U+V self-consistent Hubbard parameters by DFPT with ground states and bands (4 atoms, 32 k-points, 8-point q-mesh): 96 s on 4 vCPUs (AMD EPYC)."]}}